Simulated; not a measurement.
{"series": "Capture at the (0/-1) level of defects on a site of Be in wurtzite BeO", "what_changes": "the atom that is put in", "about": "These values are gathered from the members' own records, and the series may have further members that aren't given here. A pair of members is compared in the methods that have both. The methods disagree on it if two put it in opposite orders, each by more than any stated margin, and it's otherwise too close to tell if one is within that margin. Signs are counted likewise. A percentage is null where the mean size is within the margin. Agreement between methods doesn't show that they're right.", "quantities": [{"quantity": "the level above the valence band, in eV", "methods_and_checks": ["DFT, in supercells of 120 to 224 sites, with the screened hybrid HSE06, r²SCAN with 1/ε∞ of exact exchange (DD-r²SCAN), the middle-range hybrid HISS and plain r²SCAN. Each has its own band edges and its own curves, along the line between the two charges' minima. A small v is a vacancy. HSE06's levels passed their lab check, missing 55 measured ones, mostly in Si, Ge and GaN, by 0.13 eV on average (10% of the gap), while HISS's and r²SCAN's failed it. HSE06's differences within a host missed by 0.14 eV, nearly their own mean size, its only three in oxides were about 0.4 eV too shallow, and no gate oxide or silicon nitride was checked."], "members": [{"member": "v_Be", "note": "Its own record has further notes.", "HSE06": 1.77, "DD-r²SCAN": 2.96, "HISS": 2.32, "r²SCAN": 1.12}, {"member": "Li_Be", "HSE06": 0.88, "DD-r²SCAN": 2.04, "HISS": 1.4, "r²SCAN": 0.35}, {"member": "B_Be", "note": "0 is never the stable charge.", "HSE06": 6.71, "DD-r²SCAN": 8.11, "HISS": 7.5, "r²SCAN": 6.05}], "agreement": {"margin": 0.03, "all methods": {"on_each_member's_sign": {"agree": 3, "disagree": 0}, "on_each_pair's_order": {"agree": 3, "disagree": 0}}, "DD-r²SCAN against HSE06": {"on_each_member's_sign": {"agree": 3, "disagree": 0}, "on_each_pair's_order": {"agree": 3, "disagree": 0}, "mean_difference": 1.25, "mean_absolute_difference_as_percent_of_the_mean_size": 40.1, "mean_absolute_difference_in_changes_between_members_as_percent_of_their_mean_size": 4.1}, "HISS against HSE06": {"on_each_member's_sign": {"agree": 3, "disagree": 0}, "on_each_pair's_order": {"agree": 3, "disagree": 0}, "mean_difference": 0.62, "mean_absolute_difference_as_percent_of_the_mean_size": 19.9, "mean_absolute_difference_in_changes_between_members_as_percent_of_their_mean_size": 4.6}, "r²SCAN against HSE06": {"on_each_member's_sign": {"agree": 3, "disagree": 0}, "on_each_pair's_order": {"agree": 3, "disagree": 0}, "mean_difference": -0.613, "mean_absolute_difference_as_percent_of_the_mean_size": 19.7, "mean_absolute_difference_in_changes_between_members_as_percent_of_their_mean_size": 2.2}}}, {"quantity": "the mean of the two charges' relaxation energies, in eV", "methods_and_checks": ["DFT, in supercells of 120 to 224 sites, with the screened hybrid HSE06, r²SCAN with 1/ε∞ of exact exchange (DD-r²SCAN), the middle-range hybrid HISS and plain r²SCAN. Each has its own band edges and its own curves, along the line between the two charges' minima. A small v is a vacancy. These missed their lab check: 20 in HSE06, mostly in GaN, were too large by 0.17 eV on average (53% of their mean), as an offset and not a factor, though changes within a host were good to 28%."], "members": [{"member": "v_Be", "note": "Its own record has further notes.", "HSE06": 0.94, "DD-r²SCAN": 1.43, "HISS": 1.38, "r²SCAN": 0.63}, {"member": "Li_Be", "note": "HSE06's, HISS's and r²SCAN's rest on an extended curve.", "HSE06": 1.23, "DD-r²SCAN": 1.61, "HISS": 1.6, "r²SCAN": 0.65}, {"member": "B_Be", "note": "0 is never the stable charge.", "HSE06": 2.5, "DD-r²SCAN": 2.66, "HISS": 2.67, "r²SCAN": 2.48}], "agreement": {"margin": 0.03, "all methods": {"on_each_member's_sign": {"agree": 3, "disagree": 0}, "on_each_pair's_order": {"agree": 2, "disagree": 0, "too_close_to_tell": 1}}, "DD-r²SCAN against HSE06": {"on_each_member's_sign": {"agree": 3, "disagree": 0}, "on_each_pair's_order": {"agree": 3, "disagree": 0}, "mean_difference": 0.343, "mean_absolute_difference_as_percent_of_the_mean_size": 22.1, "mean_absolute_difference_in_changes_between_members_as_percent_of_their_mean_size": 21.2}, "HISS against HSE06": {"on_each_member's_sign": {"agree": 3, "disagree": 0}, "on_each_pair's_order": {"agree": 3, "disagree": 0}, "mean_difference": 0.327, "mean_absolute_difference_as_percent_of_the_mean_size": 21.0, "mean_absolute_difference_in_changes_between_members_as_percent_of_their_mean_size": 17.3}, "r²SCAN against HSE06": {"on_each_member's_sign": {"agree": 3, "disagree": 0}, "on_each_pair's_order": {"agree": 2, "disagree": 0, "too_close_to_tell": 1}, "mean_difference": -0.303, "mean_absolute_difference_as_percent_of_the_mean_size": 19.5, "mean_absolute_difference_in_changes_between_members_as_percent_of_their_mean_size": 35.9}}}, {"quantity": "the classical barrier to capturing a hole, in eV, where the level is in the gap and the curves give one under 2.5", "methods_and_checks": ["DFT, in supercells of 120 to 224 sites, with the screened hybrid HSE06, r²SCAN with 1/ε∞ of exact exchange (DD-r²SCAN), the middle-range hybrid HISS and plain r²SCAN. Each has its own band edges and its own curves, along the line between the two charges' minima. A small v is a vacancy. These missed their lab check: half of 16 in HSE06 were 0.12 to 2.3 eV where the measured activation energy is under 0.09, so a high one doesn't show that the real capture is slow."], "members": [{"member": "v_Be", "note": "Its own record has further notes. HSE06's, DD-r²SCAN's, HISS's and r²SCAN's rest on an extended curve."}, {"member": "Li_Be", "note": "HSE06's, DD-r²SCAN's, HISS's and r²SCAN's rest on an extended curve.", "HSE06": 0.0, "DD-r²SCAN": 0.09, "HISS": 0.0, "r²SCAN": 0.01}, {"member": "B_Be", "note": "0 is never the stable charge. HSE06's is over 2.5."}]}]}